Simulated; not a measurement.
{"fragment": "CHCC", "formula": "C3H", "face": "ZrSi₂(021)", "about": "Part of a network of reactions for the thermal atomic layer deposition of ZrSi2 on itself. The slab was cut from the crystal at rev-vdW-DF2's lattice (a = 3.698, b = 14.789, c = 3.674 Å), and is 8.9 Å thick, with its lowest 56% of atoms held and Si outermost. In rev-vdW-DF2 it had the lowest surface energy, by only 2.8%, of 36 endings of 9 low-index faces that aren't polar, each in its smallest cell, at chemical potentials midway between those of the film's equilibria with its two neighbouring solids. In rev-vdW-DF2's tests of this slab with Cl, CO and an adatom, a finer k-mesh than the energies' moved an energy of adsorption by up to 0.02 eV (1.3%), a wider cell (where the site was the same) by 0.03 eV (2.3%), and more held layers by 0.10 eV (7.1%), where the percentages are of those energies' mean size. By rev-vdW-DF2's static energies this ending would take up more Si even at the film's Si-poor limit, so a lone fragment here binds to a face that would probably be partly covered.", "method": "Plane-wave PAW DFT. rev-vdW-DF2 made the structures and vibrations, from starts that learned potentials proposed, and r²SCAN+rVV10, optB88-vdW and RPBE are single points on those structures. optB88-vdW is close kin to rev-vdW-DF2, so their agreement shows little, and RPBE has no dispersion, so it binds large fragments too weakly. A star marks what is adsorbed. Each fragment is alone in its cell on a clean face, where a film that grows is crowded and rough. Energies are electronic, with no zero-point energy unless they say so. The slab is Zr18Si36, with its lowest 30 atoms held, in a cell of 0.92 nm² by 25 Å, with a dipole correction. Its k-mesh is 2×2 shifted for structures and 3×3 for energies, which are extrapolated from a Gaussian smearing of 0.2 eV. Each energy had a search for lower electronic states. rev-vdW-DF2's also tested for a magnet, and the other methods have spin only where it found one. Free molecules and solids were relaxed in rev-vdW-DF2 too, in cells and meshes of their own, and each method has one cutoff for them and the slab. Atoms count as bonded within 1.22 times the sum of their covalent radii plus 0.1 Å, and hollows of different stacking aren't told apart. Wavenumbers are with the slab held still, so by the reduced mass the stretch of a bond to one of its atoms is too low, by up to about half where that atom is much the lighter.", "search": "The learned potential PET-MAD relaxed 112 starts, which were made by docking it at random sites. It then tried 64 changes to the lowest. Another learned potential relaxed 144 more starts. DFT relaxed 2 of the proposed structures.", "known_errors": ["Against 9 binding energies of H, O and small molecules on Ru, Rh and Ir, derived from measurements, the mean absolute error was 0.33 eV (29% of the mean size) in rev-vdW-DF2, 0.49 (43%) in r²SCAN+rVV10, 0.33 (29%) in optB88-vdW and 0.29 (25%) in RPBE. In rev-vdW-DF2, all of them were too strong. RPBE's error is mostly that of NH₃ and two alkanes, which it binds too weakly or not at all. In rev-vdW-DF2, 7 differences between them of over 0.2 eV (0.61 on average) were 25% off, and 100% had the right sign. So rev-vdW-DF2 missed our pass mark (0.2 eV and 25%, with differences under 50% off and 85% right in sign). Trends between faces are barely tested. No measured case had a halogen, a precursor or a large ligand, or was on Mo or a compound.", "A random 75 early fragments were searched again, about three times as hard and from another seed. In rev-vdW-DF2 that found a state over 0.1 eV lower (3% of a mean formation energy) in 6 of them, by at most 0.8 eV. The larger ones among them had had about 50 to 65 starts on PET-MAD, where later ones have 112."], "first_starts_that_became_something_else_on_PET-MAD": {"cyclo[CCCH]*": 2}, "formation_energy_eV": {"reaction": "3 CH4(g) → CHCC* + 5.5 H2(g)", "rev-vdW-DF2": 3.64, "r²SCAN+rVV10": 4.11, "optB88-vdW": 3.61, "RPBE": 4.63, "range": "1.02 eV, 26% of their mean size (0.50 eV without RPBE)", "signs": "agree"}, "in_rev-vdW-DF2": {"bonded": "C to 1 Si and 2 Zr; C to 1 Zr; C to 1 Si and 1 Zr", "bonds_to_the_slab_Å": {"C1–Si(s)": [1.84], "C1–Zr(s)": [2.42, 2.5], "C2–Zr(s)": [2.37], "C3–Si(s)": [1.9], "C3–Zr(s)": [2.56]}, "own_bonds_Å": {"C1–C2": 1.29, "C2–C3": 1.35, "C3–H4": 1.1}, "bader_charge_e": -1.96, "bader_charges_e": {"C1": -0.96, "C2": -0.41, "C3": -0.7, "H4": 0.09}, "work_function_eV": {"clean": 4.95, "with_it": 4.62}, "d_band_centre_of_the_bonded_atoms_when_clean_eV": 1.31, "largest_move_of_a_slab_atom_Å": 0.29, "wavenumbers_cm-1": "179 271 320 392 433 524 590 656 1049 1190 1788 3029", "poses_and_their_eV_above_it_on_the_structures_mesh": [["C to 1 Si and 2 Zr; C to 1 Zr; C to 1 Si and 1 Zr", 0.0], ["C to 1 Si and 1 Zr (×2); C to 1 Zr", 0.54]], "structure_Å": "C1 0.00 0.00 0.58; C2 0.36 -1.19 0.96; C3 0.62 -2.51 0.93; H4 0.35 -3.16 1.77; Zr(s) 1.28 1.28 -1.03; Zr(s) -0.78 -1.72 -1.05; Si(s) -1.47 1.00 0.09; Si(s) 1.53 -3.26 -0.55"}, "run_times": ["a search for a fragment's poses with the learned potential PET-MAD (58 atoms): 314 s on 16 vCPUs (Intel Xeon).", "relaxations with a learned potential, and not DFT (58 atoms): 15 s on one shared H100.", "rev-vdW-DF2 relaxation of a slab, 3 runs (54 to 58 atoms): 18 to 46 s each on 16 vCPUs (AMD EPYC).", "rev-vdW-DF2 single point on a slab, with a search for lower electronic states, 3 runs (54 to 58 atoms): 11 to 103 s each on 16 vCPUs (AMD EPYC).", "r²SCAN+rVV10 single point on a slab, with a search for lower electronic states, 2 runs (54 to 58 atoms): 64 to 105 s each on 16 vCPUs (AMD EPYC, Intel Xeon).", "optB88-vdW single point on a slab, with a search for lower electronic states, 2 runs (54 to 58 atoms): 50 to 72 s each on 16 vCPUs (Intel Xeon).", "RPBE single point on a slab, with a search for lower electronic states, 2 runs (54 to 58 atoms): 16 to 41 s each on 16 vCPUs (AMD EPYC, Intel Xeon).", "rev-vdW-DF2 force constants of an adsorbate by finite differences in the DFT code (58 atoms): 348 s on 16 vCPUs (Intel Xeon)."]}